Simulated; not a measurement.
{"formula": "CoFeS4", "space_group": "P2_1/c", "property": "magnetic ground state among collinear orders", "method": {"name": "r²SCAN", "program": "dft", "known_error": "On metals of V to Ni other than oxides and halides in our tests, it told rightly whether a magnet has a net moment or is an antiferromagnet in 82 of 96, made strong magnets' net moments 14% too large on average, and gave moments to 13 of 22 that have no magnetic order. Its competing phases and elements may have used any of our builds. Put on one zero, their energies agreed within 0.13 meV per atom in nine of ten, but about one magnetic run in fifty ended in another state."}, "notes": ["The moments are spins alone, and a site's is that within a sphere whose radius is about 0.4 of its atom's shortest bond.", "The polarisation is averaged over about 0.1 eV.", "Without a U, r²SCAN can turn an insulating sulfide or selenide with moments into a metal, as r²SCAN did GaV₄S₈ in our tests, though most such metals had no gap in HSE06 either.", "r²SCAN can give a metal moments that are too large, or that the real one lacks, and can choose the wrong order."], "caution": "Some of these results are doubtful; see the notes after them.", "structure": {"cell": {"a": 5.448, "b": 5.474, "c": 5.482, "beta": 90.3}, "sites": [["Co", "2a", 0, 0, 0], ["Fe", "2d", 0.5, 0, 0.5], ["S", "4e", 0.116, 0.1094, 0.6075], ["S", "4e", 0.3912, 0.6156, 0.6153]], "relaxed_in": "r²SCAN", "starting_structure": "a calculated one from the Materials Project"}, "values": {"magnetic_order": "ferromagnetic", "kind_of_order_is_decided_in_this_method": true, "net_moment_μB_per_formula_unit": 1.0, "magnetisation_T": 0.14, "site_moments_μB": {"Co": 1.1, "Fe": -0.09}, "spin_polarisation_at_fermi_level_percent": 100, "whole_band_gap_of_the_insulating_spin_eV": 1.44, "list_of_orders": [{"order": "parallel spins", "energy_meV_per_magnetic_atom": 0}, {"order": "spins opposed in none of the Co–Co pairs at 3.87 Å, all at 5.45 Å and none at 5.48 Å", "energy_meV_per_magnetic_atom": 18.4}, {"order": "spins opposed in 1/4 of the Co–Co pairs at 3.87 Å, none at 5.45 Å and half at 5.48 Å", "energy_meV_per_magnetic_atom": 53}, {"order": "spins opposed in half of the Co–Co pairs at 3.87 Å, none at 5.45 Å and half at 5.48 Å", "energy_meV_per_magnetic_atom": 62}, {"order": "spins opposed in all of the Co–Co pairs at 3.87 Å, none at 5.45 Å and none at 5.48 Å", "energy_meV_per_magnetic_atom": 96}]}, "ground_state": {"method": "r²SCAN", "program": "dft", "energy_above_hull_meV_per_atom": 20}, "notes_on_the_results": {"notes": ["By their coarse meshes of k-points, the list's energies can be several meV off.", "This is the lowest state found from 17 collinear starts. The list's distances and energies, per Co, are from rougher runs with fewer k-points, on the structure relaxed from parallel spins. With the two compared states relaxed and with the full k-points, the best other state lies 18.4 meV per Co higher. The list leaves out further states, from +70 up.", "It is a half-metal, with its gap in the minority spin."]}}